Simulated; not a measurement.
{"formula": "Na2RhTeO6", "space_group": "R3", "property": "magnetic ordering temperature, exchange couplings and magnons", "method": {"name": "r²SCAN fit to collinear orders' energies, with a classical Monte Carlo", "program": "The DFT code and UppASD 6.0.2", "known_error": "On insulators in our tests, it came within a quarter of the measured ordering temperature for 8 of 17, and was mostly too high."}, "notes": ["These values belong to the calculated collinear order, which may well not be the real one, and another order would have others.", "The couplings are from the energies of collinear orders, with the relaxed crystal held. 14 runs were made, in cells of up to 40 atoms. The k-meshes have 45 to 98 points. The order's distortion, which is averaged out of the structure, is left out of these runs too. It lowers the calculated order, so the model can understate that order's stability and its ordering temperature.", "The Curie–Weiss temperature is much rougher than an ordering temperature, and can have the wrong sign where couplings compete.", "With the same couplings, quantum spins S would have mean-field and Curie–Weiss temperatures (S + 1)/S times as large as these classical ones.", "The values leave out spin–orbit coupling.", "The remaining notes are on the crystal's structure and ground state.", "The magnetic orders were compared without spin–orbit coupling, which is strong on Rh, and can change which is lowest.", "r²SCAN can choose the wrong magnetic order, or give one to a crystal that really has none."], "caution": "Some of these results are doubtful; see the notes after them.", "values": {"neel_temperature_K": null}, "structure": {"cell": {"a": 5.238, "c": 15.808}, "sites": [["Na", "3a", 0, 0, 0], ["Na", "3a", 0, 0, 0.2817], ["Rh", "3a", 0, 0, 0.4753], ["Te", "3a", 0, 0, 0.8019], ["O", "9b", -0.0003, 0.3803, 0.0691], ["O", "9b", 0.0528, 0.7045, 0.5415]], "relaxed_in": "r²SCAN", "starting_structure": "a calculated one, made by putting other elements into a structure from the Materials Project or the Crystallography Open Database and relaxing it with the learned potential PET-OMat"}, "ground_state": {"method": "r²SCAN", "program": "dft", "energy_above_hull_meV_per_atom": 6, "magnetic_order": "antiferromagnetic", "kind_of_order_is_decided_in_this_method": false}, "notes_on_the_results": {"notes": ["The fit is too poor for any of the figures below to be given as a value. Such a misfit comes from couplings of more than two spins, from orbitals that are filled differently in different orders, or from longer couplings than could be fitted.", "They are fitted to E = −Σ J e·e over pairs of unit vectors, so a positive J favours parallel spins. There are 4 couplings, out to 9.1 Å, which take in those of longer bonds. Of the couplings, 2 are too small to tell from none, and taken as none. The fit misses the energies by 0.46 meV per spin, where those energies span 4.9 meV per spin. The spins are Rh 1.0 μB, by the orders' net moments.", "The chief couplings in meV, each with the first atom's number of such neighbours and how their spins lie: Rh–Rh +0.43 (6 at 6.08 Å, half opposed), +0.55 (6 at 9.07 Å, 33% opposed).", "All of one atom's couplings add up to: Rh +1.11 meV. In such a sum each counts as positive where it favours this order. In the model, parallel spins lie 2.4 meV per spin below this order, with the structure held.", "Cooled in UppASD, the model ends in another collinear order, 2.4 meV per spin below this order. That gain is 81.2% of the cooled state's energy. In that state the Rh–Rh pairs at 6.08 Å that are opposed in this order have a mean cosine of +1.00, and the Rh–Rh pairs at 9.07 Å that are opposed in this order have a mean cosine of +1.00.", "In a classical Monte Carlo (UppASD) the cooled state orders at 20 K, against 23 K in mean field. That state isn't the collinear order that was calculated. The order's stiffness depends on distant couplings, which stand in for all longer ones, so the Monte Carlo's figure is rough. The Curie–Weiss temperature is +23 K for these classical spins.", "The remaining notes are on the crystal's structure and ground state.", "The magnetic order is undecided, since the lowest states are too close to rank with confidence.", "The gap depends on the order: in r²SCAN and on the same k-points, another state, with a net moment of 1.0 μB per formula unit, has a gap that is 0.13 eV narrower.", "In its magnetic order, a distortion strains the crystal by up to 0.6% and shifts atoms by up to 0.06 Å, which is averaged out in the structure that is given.", "Without a U, the gap in r²SCAN of a compound with moments on an open d shell can be several times too narrow."]}, "run_times": {"this_property": ["r²SCAN single point, 14 runs (spin-polarised): from 11 s (20 atoms, 98 k-points) to 3.0 min (40 atoms, 48 k-points) on 16 vCPUs, summing to 17 min.", "UppASD, classical Heisenberg Monte Carlo temperature scan with the model's ground state (4 spins and 24 couplings per cell, supercells of some thousands of spins): 36 s on 16 vCPUs (AMD EPYC).", "Together these used 4.8 vCPU-hours."]}}